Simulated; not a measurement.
{"formula": "La2SiO5", "space_group": "P2_1/c", "property": "core-level shift in X-ray photoemission", "of": {"line": "La 3d", "reference": "fcc lanthanum, in space group 225"}, "method": {"name": "r²SCAN without spin–orbit coupling, with a core electron taken out of one atom in a supercell of 64 atoms, and the valence electrons relaxed (ΔSCF). Our own script subtracts the reference crystal's result", "program": "VASP 6.6.1, with our DFT code and pydefect 0.10.1 for a charged supercell's images", "known_error": "We have set no line of La against a measurement, and it may miss by more than other elements' did. In our tests on 16 lines of oxides with a gap, 11 shifts were 0.4 to 1.5 eV above the measured ones, by 1.1 on average, and the others, which were Ti's and those of the narrow-gap Bi₂O₂Se, were up to 0.8 below them."}, "notes": ["The hole leaves the supercell charged. The screening part includes a correction of +0.57 eV for its periodic images, with the electrons' permittivity of 3.5 to 3.7 that our DFT code gives in r²SCAN.", "Counted from the valence band's top, as the known error's measurements of such crystals are too, a shift tells as much of that top as of the atom's charge. Counted from the Fermi level, as most spectra are, the line would lie higher by up to that top's real distance from the conduction band. The top is r²SCAN's, whose error differs between kinds of state, so a small shift between two crystals with unlike tops may be the functional's.", "A real line of La is often split, since a hole can change the filling of the f shell or couple to it, and this gives only one energy for it. The shell needn't screen the hole here as it does in the reference, which can itself shift the line by 1 eV or more. In our tests, a second code's shift was 0.7 eV lower than VASP's for La in LaN, and 1.2 for Ce in CeO₂.", "The sites of La are numbered as the structure lists them, and a value without a site is the mean over its atoms.", "A positive shift is a higher binding energy than the reference's. The initial-state part is from the level's depth in the ground state, and the screening part is positive where the hole is screened less well than in the reference. Satellites, vibrations and surfaces are left out.", "The level's depth is from the crystal's own cell, and the screening part from two runs of the supercell with the same settings, with the hole and without. There the hole's atom is a species of its own, and the others may have softer PAW files.", "The reference was calculated at its structure as relaxed in r²SCAN.", "The remaining notes are on the crystal's structure and ground state.", "A crystal with this formula and space group has been made, but this one began from another, predicted structure, and needn't have the same arrangement of atoms.", "The gap in r²SCAN is typically 20 to 30% too narrow, by our tests."], "values": {"binding_energy_shift_eV": 0.56, "initial_state_part_eV": -3.55, "screening_part_eV": 4.11, "binding_energy_shift_by_site_eV": {"La1": 0.47, "La2": 0.64}, "initial_state_part_by_site_eV": {"La1": -3.67, "La2": -3.43}, "screening_part_by_site_eV": {"La1": 4.15, "La2": 4.07}, "counted_from": "the valence band's top", "reference_counted_from": "the Fermi level"}, "structure": {"cell": {"a": 4.28, "b": 10.501, "c": 10.494, "beta": 90.72}, "sites": [["La", "4e", 0.2398, 0.0626, 0.139], ["La", "4e", 0.2447, 0.7081, 0.0787], ["Si", "4e", 0.3325, 0.1359, 0.7004], ["O", "4e", 0.2322, 0.2476, 0.2987], ["O", "4e", 0.2336, 0.5137, 0.2216], ["O", "4e", 0.2471, 0.5973, 0.4821], ["O", "4e", 0.2617, 0.1863, 0.5557], ["O", "4e", 0.2928, 0.6339, 0.7675]], "relaxed_in": "r²SCAN", "starting_structure": "a calculated one from the Alexandria database"}, "ground_state": {"method": "r²SCAN", "program": "our DFT code", "energy_above_hull_meV_per_atom": 66, "magnetic_order": "none"}, "notes_on_the_results": {"notes": ["Only the shift is given, since we have no measured line of the reference to set a scale.", "The remaining notes are on the crystal's structure and ground state.", "The crystal lies 66 meV per atom above another structure of this formula, one from the Materials Project in space group P2_1/c too but with its atoms arranged differently."]}, "run_times": {"this_property": ["Our DFT code, r²SCAN DFPT permittivity and Born charges with their ground state (32 atoms, 24 k-points, further k-points of its own for the field's response): 29 s on 16 vCPUs (AMD EPYC).", "pydefect, image-charge correction: 1 s on 4 vCPUs (AMD EPYC).", "Its runs, timed or not, include those on its reference."]}}